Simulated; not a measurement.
{"formula": "RhGaGe2", "space_group": "Cmcm", "property": "plasma frequency and Fermi velocity", "method": {"name": "r²SCAN", "program": "The DFT code and BoltzTraP2 26.3.1", "known_error": "In our tests on 28 metals, its plasma frequencies missed the measured ones by 13% in the median and were mostly too high, most of all in the magnets Fe and FeSn, at 1.7 and 2.6 times the measured."}, "notes": ["BoltzTraP2 interpolated the bands from 714 irreducible k-points. The sums over the Fermi surface are at 300 K, without spin–orbit coupling. The plasma frequency is Drude's, unscreened. All electrons are taken to have one mean free path λ, which isn't calculated. Correlations that make electrons heavier are left out."], "values": {"plasma_frequency_eV": 3.64, "rms_fermi_velocity_1e5_m_per_s": 6.5, "resistivity_times_mean_free_path_1e-16_ohm_m2": 26.4, "lowest_plasma_frequency_eV": 2.49, "highest_plasma_frequency_eV": 4.36, "resistivity_times_mean_free_path_along_best_axis_1e-16_ohm_m2": 21.1, "resistivity_times_mean_free_path_along_worst_axis_1e-16_ohm_m2": 46.2}, "structure": {"cell": {"a": 3.853, "b": 8.594, "c": 7.957}, "sites": [["Rh", "4c", 0, 0.2091, 0.25], ["Ga", "4c", 0, 0.9173, 0.25], ["Ge", "8f", 0, 0.3588, 0.5424]], "relaxed_in": "r²SCAN", "starting_structure": "a calculated one from the Alexandria database"}, "ground_state": {"method": "r²SCAN", "program": "dft", "energy_above_hull_meV_per_atom": 143, "magnetic_order": "none"}, "notes_on_the_results": {"notes": ["The plasma frequency is 4.36 eV along a, 3.80 along c and 2.49 along b, with a root mean square of 3.64. On their own k-mesh, these sums have 0.20 states per eV and atom at the Fermi level.", "The resistivity times λ is 21.1 × 10⁻¹⁶ Ω m² along a, 22.4 along c and 46.2 along b, with a harmonic mean of 26.4."]}, "run_times": {"this_property": ["r²SCAN single point with band energies (8 atoms, 400 k-points, bands at 118 k-points): 21 s on 4 vCPUs (AMD EPYC).", "r²SCAN single point with band energies, 4 runs (8 atoms, 400 k-points): from 9 s (bands at 320 k-points) to 15 s (bands at 276 k-points) on 16 vCPUs (AMD EPYC), summing to 51 s.", "BoltzTraP2, band interpolation and Boltzmann transport, 3 runs (8 atoms, 5 bands): from 10 s (118 irreducible k-points) to 10 s (714 irreducible k-points) on 4 vCPUs (AMD EPYC), summing to 30 s.", "Together these used 17 vCPU-minutes."]}}